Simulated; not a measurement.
{"formula": "Ba2ZnHfTe5", "space_group": "Cmc2_1", "property": "orbital make-up of the electronic states", "method": {"name": "r²SCAN+rVV10, with Löwdin's projections of the states", "program": "our DFT code", "known_error": "In our tests on 61 crystals, our DFT code and VASP agreed within 0.05 eV on a centre and 1 point on a share nine times in ten, but another choice of orbitals often changes a share by 10 to 60% of itself, and typically moves a centre by 0.1 eV, or by 0.3 for an early metal's d and 0.7 for a metal's p."}, "notes": ["Our DFT code projects the states on free atoms' orbitals, made orthogonal by Löwdin's method, and our own script averages over energy, so counts and shares are approximate.", "A shell's centre is the mean energy of the middle 80% of its filled states, over all its element's atoms, and its marks are the means around their 10% and 90% points. Its count includes its share of the bonds, so a formally empty shell has one too.", "In our tests against measurement (in arXiv:1505.05245 and arXiv:2007.11150), r²SCAN put the d states of Zn and Cd 1.6 to 3.2 eV too high.", "Energies are from the valence-band top, and states are counted down to −17 eV. A shell may have gaps between its marks, so its centre is a mean and needn't be a level. Weight in a distant band can pull a mark far out, and the centre too.", "The shares of the highest filled and the lowest empty state are means over any states that are degenerate with them. Those within 0.3 eV can differ, since a flatter band nearby can outweigh that state.", "The rest of the states lies in shells that aren't named, such as most elements' outer s, or in no orbital, as between the atoms. Most metals' empty p shells aren't projected on, so their neighbours' counts and shares take in part of that weight.", "The empty d shell of Ba is projected on for the shares, and not for the counts.", "The d shell of Ba is wide enough to take in part of the neighbours' states, so its weight in the filled states can be too high.", "These states are calculated without spin–orbit coupling, which would split Ba 5p, Hf 5d and Te 5p, and could mix or swap the make-up of the band edges.", "The remaining notes are on the crystal's structure and ground state.", "The ground state's band edges weren't searched for again with spin–orbit coupling, so its gap with that may be too wide. The ground state's two gaps alone don't show whether spin–orbit coupling has inverted the bands.", "With spin–orbit coupling a gap in r²SCAN+rVV10 is usually too narrow, unless the bands are inverted, so it needn't be nearer the real one than the gap without."], "caution": "The crystal's structure or ground state is in some doubt; see the notes after the results.", "values": {"filled_shells": {"Ba 5p": {"electrons_per_atom": 6.0, "centre_eV": -13.15, "lower_mark_eV": -13.4, "upper_mark_eV": -12.5}, "Zn 3d": {"electrons_per_atom": 10.0, "centre_eV": -6.86, "lower_mark_eV": -7.0, "upper_mark_eV": -6.8}, "Hf 5d": {"electrons_per_atom": 2.7, "centre_eV": null, "lower_mark_eV": null, "upper_mark_eV": -1.4}, "Te 5s": {"electrons_per_atom": 1.8, "centre_eV": -10.57, "lower_mark_eV": -11.6, "upper_mark_eV": -8.8}, "Te 5p": {"electrons_per_atom": 5.0, "centre_eV": -2.08, "lower_mark_eV": -4.0, "upper_mark_eV": -0.7}}, "shares_within_0.3_eV_of_the_valence_band_top_percent": {"Te 5p": 89, "Ba 5d": 4, "Hf 5d": 2, "Zn 3d": 1, "the rest": 3}, "shares_within_0.3_eV_of_the_conduction_band_bottom_percent": {"Hf 5d": 70, "Te 5p": 10, "Ba 5d": 9, "Te 5s": 2, "the rest": 10}, "shares_of_the_highest_filled_state_percent": {"Te 5p": 93, "Ba 5d": 3, "Zn 3d": 1, "the rest": 2}, "shares_of_the_lowest_empty_state_percent": {"Hf 5d": 66, "Ba 5d": 14, "Te 5p": 8, "Te 5s": 2, "the rest": 9}}, "structure": {"cell": {"a": 4.392, "b": 19.973, "c": 13.856}, "sites": [["Ba", "4a", 0, 0.1148, 0], ["Ba", "4a", 0, 0.1264, 0.3775], ["Zn", "4a", 0, 0.439, 0.2494], ["Hf", "4a", 0, 0.206, 0.6738], ["Te", "4a", 0, 0.0601, 0.6423], ["Te", "4a", 0, 0.2882, 0.0351], ["Te", "4a", 0, 0.3036, 0.3179], ["Te", "4a", 0, 0.348, 0.6858], ["Te", "4a", 0, 0.4998, 0.4125]], "relaxed_in": "r²SCAN+rVV10", "starting_structure": "a calculated one from the Alexandria database"}, "ground_state": {"method": "r²SCAN+rVV10", "program": "our DFT code", "energy_above_hull_meV_per_atom": 29, "magnetic_order": "none"}, "notes_on_the_results": {"notes": ["Part of Hf 5d lies far down, among the s bands, which pull its lower mark down to −8.5 eV, and can pull its centre too, which comes out at −2.95 eV, so neither is given as a value.", "The highest energy at which Ba 5p holds most of the states is −12.90 eV, and the next band begins 1.10 eV above that.", "The remaining notes are on the crystal's structure and ground state.", "In r²SCAN+rVV10, a gap as narrow as this crystal's is often half the real one, or less."]}, "run_times": {"this_property": ["Our DFT code, r²SCAN+rVV10 single point with density of states, 2 runs (18 atoms, 147 k-points, 676-point k-mesh for the density of states): 4.2 to 4.4 min each on 16 vCPUs (AMD EPYC).", "Of these, the runs added for the analysis of the shells (methods run: r²SCAN+rVV10) used 67 vCPU-minutes.", "Of these, the runs added for the analysis of the band edges (methods run: r²SCAN+rVV10) used 71 vCPU-minutes.", "A calculation may also rest on runs that weren't added for it."]}}